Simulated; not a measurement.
{"formula": "BaY2MgO5", "space_group": "Immm", "property": "large polarons", "method": {"name": "r²SCAN, by Fröhlich's model and Feynman's solution of it, from the band masses, the Born charges and the vibrations at Γ", "program": "dft", "known_error": "In our tests on six simple semiconductors and halides, the electrons' coupling lay within 20% of the value that follows from measurements in five (listed by Devreese, arXiv:cond-mat/0004497) and was half of it in CuCl (whose measured phonon we took from memory), and holes, edges of d or f bands and compounds of Pb, Bi or Po weren't tested."}, "notes": ["Masses are in electron masses, at the polar phonons' energy from each band edge, and α is the Fröhlich coupling. The model leaves out short-range forces, which can trap a carrier whatever its α.", "Here k is in the reciprocal vectors of the cell that is given.", "The remaining notes are on the crystal's structure and ground state.", "The gap in r²SCAN is typically 20 to 30% too narrow, by our tests."], "structure": {"cell": {"a": 3.769, "b": 5.78, "c": 11.361}, "sites": [["Ba", "2a", 0, 0, 0], ["Y", "4j", 0.5, 0, 0.2953], ["Mg", "2c", 0.5, 0.5, 0], ["O", "2d", 0.5, 0, 0.5], ["O", "8l", 0, 0.2398, 0.3514]], "relaxed_in": "r²SCAN", "starting_structure": "a calculated one, made by putting other elements into a structure from the Materials Project or the Crystallography Open Database and relaxing it with the learned potential PET-OMat"}, "values": {"electron_frohlich_coupling": 2.9, "electron_polaron_binding_meV": 171, "electron_polaron_mass_m_e": 1.4, "hole_frohlich_coupling": null, "hole_polaron_binding_meV": null, "hole_polaron_mass_m_e": null, "mean_longitudinal_polar_phonon_meV": 57}, "ground_state": {"method": "r²SCAN", "program": "dft", "energy_above_hull_meV_per_atom": 21, "magnetic_order": "none"}, "notes_on_the_results": {"notes": ["ε∞ is 3.98 and ε₀ is 22.8, and 1/ε∞ − 1/ε₀, as a mean over directions, is 0.207. The longitudinal polar modes that screen most lie between 30 and 74 meV.", "Electrons, at the zone-boundary point k = (0, 0, 1): the conductivity mass is 0.75, and α uses ⟨√m⟩² = 0.76. Summed over the polar modes, α is 2.90, and with a mean phonon of 57 meV the length √(ħ/2mω) is 9.4 Å. The polaron is bound by 171 meV, and its mass is 1.4.", "Holes, at the zone-boundary point k = (0, 0, 1): the conductivity mass is 1.8, and α uses ⟨√m⟩² = 2.6. Summed over the polar modes, α is 5.28, and with a mean phonon of 57 meV the length √(ħ/2mω) is 5.0 Å. The polaron is bound by 329 meV, and its mass is 87. With the band's anisotropy, the coupling is taken to add to the polaron's mass as α = 8.62 would in a round band. By direction and band, the masses run from about 0.65 to 25 or more, so one mass stands for them only roughly. The polaron's mass is unsure, since at so strong a coupling it rises steeply with any error in α, and the carrier may trap itself. None of these numbers for the holes counts as a value, since in r²SCAN another valley at a point near k = (0.29, 0, 0.73), or a flat stretch of the band, lies within 0.05 eV of their edge, and the model leaves that out."]}, "run_times": {"this_property": ["r²SCAN DFPT Γ-point phonons, permittivity and Born charges with their ground state (9 atoms, 64 k-points, further k-points of its own for the field's response): 16 s on 16 vCPUs (AMD EPYC).", "r²SCAN single point with band energies, 4 runs (9 atoms, 64 k-points): from 6 s (bands at 6 k-points) to 10 s (bands at 40 k-points) on 4 vCPUs (AMD EPYC), summing to 34 s.", "Together these used 6.5 vCPU-minutes."]}}